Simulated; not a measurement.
{"formula": "Hf2AgC", "space_group": "Cmcm", "property": "electric field gradients and quadrupole couplings", "method": {"name": "r²SCAN", "program": "dft", "known_error": "In our tests on 74 crystals, 83 quadrupole couplings of various elements lay typically 10% from the measured ones, and within 25% four times in five, though small ones can be far off."}, "notes": ["The gradients are for atoms at rest. Vzz is the tensor's principal value of largest size. A coupling is the size of eQVzz/h, for the isotope's tabulated quadrupole moment Q (Stone, IAEA, INDC(NDS)-0833, 2021). A site's number counts its element's sites in the structure's order.", "Spin–orbit coupling is left out, which can move the gradients at and beside Hf. In our tests it moved some heavy elements' by next to nothing, and Bi's in Bi₂Se₃ by over half."], "caution": "Some of these results are doubtful; see the notes after them.", "structure": {"cell": {"a": 3.228, "b": 17.372, "c": 4.624}, "sites": [["Hf", "4c", 0, 0.1079, 0.25], ["Hf", "4c", 0, 0.2894, 0.25], ["Ag", "4c", 0, 0.4569, 0.25], ["C", "4c", 0, 0.6973, 0.25]], "relaxed_in": "r²SCAN", "starting_structure": "a calculated one from the Alexandria database"}, "values": {"sites": {"Hf1": {"Vzz_1e21_V_per_m2": 20.6, "asymmetry": 0.56, "Vzz_axis": "along c", "isotope": "177Hf", "quadrupole_coupling_size_MHz": 1683, "highest_NQR_line_MHz": 349}, "Hf2": {"Vzz_1e21_V_per_m2": -12.7, "asymmetry": 0.2, "Vzz_axis": "along c (towards a neighbouring C)", "isotope": "177Hf", "quadrupole_coupling_size_MHz": 1034, "highest_NQR_line_MHz": 221}, "Ag": {"Vzz_1e21_V_per_m2": 8.37, "asymmetry": 0.23}, "C": {"Vzz_1e21_V_per_m2": 0.58, "asymmetry": 0.33}}}, "ground_state": {"method": "r²SCAN", "program": "dft", "energy_above_hull_meV_per_atom": 30, "magnetic_order": "none"}, "notes_on_the_results": {"notes": ["At Ag and C, a coarser mesh of k-points may change the gradient by up to a quarter, or by 0.04 × 10²¹ V/m² where it is small."]}, "run_times": {"this_property": ["r²SCAN single point with electric field gradients, 2 runs (8 atoms): 17 s (1,440 k-points) and 32 s (3,000 k-points) on 16 vCPUs (AMD EPYC)."]}}